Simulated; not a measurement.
{"formula": "HfTe3O8", "space_group": "Ia-3", "property": "refractive index and optical absorption", "method": {"name": "r²SCAN by independent particles, moved to HSE06's gap, without excitons, local fields, phonons or spin–orbit coupling", "program": "dft", "known_error": "In our tests on 54 crystals with direct gaps over 1.2 eV, it missed the refractive index measured below the gap by 3% on average, while Abbe numbers were about a quarter too high, and absorption near the edge was often only half the measured."}, "notes": ["If p, d or f levels of Te form a band edge, spin–orbit coupling mixes them, which can brighten a weak or forbidden transition, though not one that parity forbids.", "The remaining notes are on the crystal's structure and ground state.", "The gap in r²SCAN is typically 20 to 30% too narrow, by our tests.", "With spin–orbit coupling a gap in r²SCAN is usually too narrow, so it needn't be nearer the real one than the gap without."], "caution": "Some of these results are doubtful; see the notes after them.", "values": {"refractive_index_at_long_wavelengths": 2.06, "electronic_permittivity": 4.23, "refractive_index_at_589_nm": 2.11, "abbe_number": 28, "onset_of_direct_absorption_at_1_per_μm_eV": 5.26, "onset_above_band_gap_eV": 0.02, "onset_of_direct_absorption_at_10_per_μm_eV": 5.42, "direct_absorption_at_589_nm_per_μm": 0, "efficiency_of_an_ideal_solar_cell_0.5_μm_thick_by_direct_absorption_percent": 0.0}, "structure": {"cell": {"a": 11.356}, "sites": [["Hf", "8a", 0, 0, 0], ["Te", "24d", 0.203, 0, 0.25], ["O", "16c", 0.1671, 0.1671, 0.1671], ["O", "48e", 0.0635, 0.139, 0.5989]], "relaxed_in": "r²SCAN", "starting_structure": "a measured one from the Crystallography Open Database"}, "ground_state": {"method": "r²SCAN", "program": "dft", "energy_above_hull_meV_per_atom": 0, "magnetic_order": "none"}, "notes_on_the_results": {"notes": ["Every transition is moved up by 0.82 eV, which makes the least direct gap 5.23 eV, as in HSE06. That is also its band gap.", "The transition across r²SCAN's least direct gap, at Γ, is weak: its Kane energy 2|p|²/m is 0.69 eV, as a mean over polarisations. Several states lie at each end, and the Kane energy is summed over those at one end. The first transition at that point whose mean Kane energy is 1 eV or more lies 0.08 eV higher.", "Up to 12 eV, the mean ε₂, smoothed, has peaks of 5.8 at 5.8 eV and 6.5 at 6.8 eV.", "Spin–orbit coupling, which is left out, narrows the least direct gap by 0.15 eV, and may move the onsets by as much.", "The onsets share the error of HSE06's gap. In our tests on crystals other than halides to which it gave 4 to 6 eV, HSE06 missed 14 measured band gaps by 0.4 eV on average, nearly always too narrow, and 28 edges of absorption by as much, either way.", "The remaining notes are on the crystal's structure and ground state.", "The ground state's band edges weren't searched for again with spin–orbit coupling, so its gap with that may be too wide."]}, "run_times": {"this_property": ["HSE06 single point with band energies (48 atoms, 2×2×2 k-mesh, bands at 1 k-point): 40 s on 32 vCPUs (AMD EPYC).", "r²SCAN single point with independent-particle optics (48 atoms, 3×3×3 k-mesh, 172 empty bands): 5.8 min on 16 vCPUs (AMD EPYC).", "r²SCAN single point with independent-particle optics (48 atoms, 3×3×3 k-mesh, 1 k-point for the optics, 105 empty bands): 64 s on 4 vCPUs (AMD EPYC).", "Together these used 2.0 vCPU-hours."]}}